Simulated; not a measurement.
{"title": "The residual resistivity of TiN (rock salt) with C on sites of N, 12.0 for each 100 of all its sites, which is 24% of its N sites", "composition, at.%": {"Ti": 50.0, "N": 38.0, "C": 12.0}, "the perfect crystal": "TiN (rock salt), Fm-3m (225)", "series": ["The residual resistivity of TiN (rock salt) with C on sites of N", "The residual resistivity of TiN (rock salt) with defects, about 12 for each 100 of all the crystal's sites", "The residual resistivity of nitrides with C on sites of N, about 12 for each 100 of all the crystal's sites"], "method": "The Kubo–Greenwood formula, summed by our own script on the levels and velocities of plane-wave PAW DFT in VASP 6.6.1, in r²SCAN, PBEsol and LDA, all on structures that PBEsol relaxed at 520 eV on 2×2×2 k-points. Each method has one self-consistent run on each cell, on 8 other inequivalent k-points, at 400 eV, with a Gaussian smearing of 0.1 eV and the PBE PAW datasets C, N and Ti_pv. The runs have no spin, and no moments were tried. A periodic cell conducts perfectly by itself, so each one's conductivity, as a mean over directions, was summed with an added scattering rate η of 0.1 to 0.5 eV (a Lorentzian's half width), and fitted to 1/(ρ + aη) + cη. The result is the cells' mean ρ, and the extrapolation is our own. The atoms are at rest, so it leaves out phonons, as well as grain boundaries, surfaces, spin–orbit coupling and localisation beyond the cell.", "structures found by": "Three supercells of different shapes each had 104 Ti and 104 N sites. In each, 25 random N atoms were replaced by C. Each cell was shaken and relaxed on the learned potential PET-MAD, and PBEsol then relaxed its atoms and its cell. The disorder is frozen in, and wasn't annealed. We didn't calculate whether the crystal would hold so much, or would hold it in this form, so a real film may instead have other defects, clusters or a second phase.", "our tests": "We compared about 680 of our results with about 3 defects for each 100 sites, in PBEsol, with the dilute limit by another method and program, which they needn't match exactly. In hosts with ample carriers, about 530 defects with no spin gave a median of 0.99 times that limit, with four fifths between 0.78 and 1.22 times, and all between 0.3 and 2.5. Another 70 weak scatterers, whose limit is under 5 µΩ·cm, gave 0.8 to 2.3 times, and 34 that were run with spin 0.2 to 1.9. In semimetals and other hosts with few carriers, 46 gave 0.1 to 3.3 times. That leaves out the cases that we call unresolved and ten whose guests lay in another place, and no larger amount was compared. The functionals share these errors, so their spread is no bound on them.", "lab check": "This method narrowly passed its lab check on crystals. r²SCAN (or PBEsol, for three with moments) was off by a factor of 1.32 on average, where our limit for passing is 1.35, against the measured residual resistivities of 21 crystals with 2 to 26% of vacancies or solutes. It gave 0.6 to 1.3 times the measured value, but 3.5 times for one nitride whose perfect crystal is unstable. It put in the right order all ten pairs that differ only in amount, and whose measured values differ by over 20%. None had interstitials or exchanged atoms, and none was of NiAl, TiN, Ru, Mo, Rh or Ir.", "doubts": ["Some of these results are doubtful; see the notes after them."], "results": {"r²SCAN": {"the residual resistivity, in µΩ·cm": 7.3, "the same from each cell alone, µΩ·cm": [6.2, 6.0, 9.8], "the same from η of 0.2 to 0.6 eV, µΩ·cm": 8.3, "the same for the perfect crystal, which should give zero, µΩ·cm": 0.2, "states at the Fermi level, per eV and atom": 0.36, "the perfect crystal's states there": 0.41}, "PBEsol": {"the residual resistivity, in µΩ·cm": 7.2, "the same from each cell alone, µΩ·cm": [6.4, 6.1, 9.1], "the same from η of 0.2 to 0.6 eV, µΩ·cm": 8.2, "the same for the perfect crystal, which should give zero, µΩ·cm": 0.2, "states at the Fermi level, per eV and atom": 0.37, "the perfect crystal's states there": 0.42}, "LDA": {"the residual resistivity, in µΩ·cm": 7.2, "the same from each cell alone, µΩ·cm": [6.5, 6.2, 9.0], "the same from η of 0.2 to 0.6 eV, µΩ·cm": 8.2, "the same for the perfect crystal, which should give zero, µΩ·cm": 0.2, "states at the Fermi level, per eV and atom": 0.37, "the perfect crystal's states there": 0.42}}, "the methods' range, as % of their mean": 1, "the resistivity over the number of defects for each 100 of all the sites, µΩ·cm": {"r²SCAN": 0.61, "PBEsol": 0.6, "LDA": 0.6}, "each element's rough share of the states at the Fermi level within the atoms' spheres, in r²SCAN, %": {"Ti": 89, "N": 9, "C": 2}, "the relaxed cells, in PBEsol": {"density, g/cm³": 5.39, "the perfect crystal's density, g/cm³": 5.51, "swelling over the perfect crystal with as many sites, % by volume (unsure by 0.5 points or more)": 1.4, "the largest principal strain of any cell against the perfect crystal, at equal volumes, % (unsure by up to 2 points)": 0.1, "rms move of the atoms from their sites, Å": 0.02, "shortest and typical distance from an atom of the first element to the nearest of the second, Å": {"C–C": [2.98, 2.99], "C–N": [2.96, 2.98], "C–Ti": [2.08, 2.1], "N–N": [2.95, 2.97], "N–Ti": [2.09, 2.11], "Ti–Ti": [2.95, 2.97]}}, "the first cell": {"vectors, Å": [[6.343, -8.459, 6.337], [-10.579, -6.346, 0.004], [4.237, -6.348, -10.575]], "atoms, Å": [["C", 8.46, -12.71, -2.13], ["C", 0.02, -16.94, -2.12], ["C", 0.01, -14.81, -4.23], ["C", 6.34, -10.58, -2.14], ["C", -2.12, -14.79, -2.11], ["C", -2.11, -16.92, 0.0], ["C", 2.12, -8.47, -4.23], ["C", 4.23, -6.35, -4.23], ["C", 0.0, -12.68, -2.11], ["C", 4.22, -10.58, -0.01], ["C", 4.22, -12.69, 2.11], ["C", 6.35, -10.57, 2.12], ["C", -2.12, -8.46, -4.23], ["C", 0.0, -8.46, -2.11], ["C", -6.34, -10.57, -2.11], ["C", 2.1, -10.57, 2.11], ["C", 0.0, -4.23, -2.11], ["C", 6.35, -16.92, -4.24], ["C", 8.46, -14.81, -4.24], ["C", -4.22, -6.35, -0.01], ["C", -8.47, -6.35, 0.0], ["C", -4.23, -8.47, 2.11], ["C", -2.12, -14.81, -6.35], ["C", -2.11, -12.69, -8.46], ["C", 0.01, -10.57, -8.46], ["N", -2.12, -16.92, -4.26], ["N", -2.11, -8.45, -8.47], ["N", 6.34, -14.81, -2.11], ["N", 2.12, -10.59, -6.34], ["N", 4.23, -8.47, -6.35], ["N", -4.23, -12.69, -6.33], ["N", 2.13, -12.7, -4.23], ["N", 4.23, -10.59, -4.24], ["N", -4.23, -14.8, -4.23], ["N", 2.14, -14.81, -2.12], ["N", 4.23, -12.7, -2.14], ["N", -4.22, -8.47, -6.35], ["N", 4.23, -14.81, -0.02], ["N", 6.35, -12.71, -0.02], ["N", -2.11, -10.57, -6.34], ["N", 0.01, -8.46, -6.35], ["N", 2.11, -6.36, -6.34], ["N", -6.33, -10.59, -6.35], ["N", -2.11, -12.68, -4.22], ["N", 0.0, -10.58, -4.23], ["N", -4.22, -10.58, -4.23], ["N", 2.11, -10.59, -2.13], ["N", 4.23, -8.47, -2.11], ["N", -4.24, -12.68, -2.11], ["N", 0.01, -14.8, 0.02], ["N", 2.11, -12.7, -0.01], ["N", -4.24, -14.79, 0.0], ["N", -4.24, -6.35, -4.24], ["N", -2.12, -14.79, 2.12], ["N", 0.0, -6.34, -4.24], ["N", 2.12, -4.22, -4.23], ["N", -6.34, -8.45, -4.22], ["N", -2.12, -10.57, -2.11], ["N", 2.11, -6.34, -2.1], ["N", -2.12, -12.68, 0.01], ["N", -0.02, -10.57, 0.01], ["N", 2.12, -8.46, 0.0], ["N", 4.23, -6.35, 0.0], ["N", -4.23, -10.58, -0.01], ["N", -0.02, -12.69, 2.12], ["N", 4.23, -8.44, 2.11], ["N", -4.24, -12.69, 2.11], ["N", -6.35, -6.33, -2.13], ["N", 2.09, -12.69, 4.21], ["N", 4.23, -10.57, 4.24], ["N", -4.24, -14.8, 4.22], ["N", -4.24, -8.46, -2.13], ["N", -2.12, -6.34, -2.11], ["N", -8.46, -8.45, -2.1], ["N", -2.11, -8.46, 0.01], ["N", 0.01, -6.35, 0.01], ["N", 2.12, -4.24, 0.0], ["N", -6.35, -8.47, -0.01], ["N", -2.13, -10.58, 2.11], ["N", 0.0, -8.46, 2.12], ["N", 2.12, -6.34, 2.11], ["N", -6.35, -10.59, 2.11], ["N", -2.12, -12.68, 4.23], ["N", -0.01, -10.57, 4.23], ["N", 2.11, -8.45, 4.22], ["N", 4.23, -6.35, 4.21], ["N", 0.0, -16.93, -6.36], ["N", -6.36, -4.22, -0.01], ["N", 0.0, -19.04, -4.24], ["N", -2.1, -4.25, 0.01], ["N", 0.01, -2.13, 0.01], ["N", -2.09, -6.35, 2.12], ["N", 0.01, -4.23, 2.12], ["N", -4.24, -14.81, -8.46], ["N", 2.14, -14.81, -6.34], ["N", 4.24, -12.69, -6.35], ["N", 6.35, -10.58, -6.36], ["N", 2.12, -16.92, -4.24], ["N", 4.23, -14.8, -4.23], ["N", 6.34, -12.68, -4.25], ["N", 2.13, -8.48, -8.46], ["N", 4.23, -6.37, -8.46], ["N", -4.22, -10.58, -8.45], ["N", 0.02, -12.68, -6.34], ["Ti", 6.35, -12.68, -6.36], ["Ti", 2.11, -19.05, -4.23], ["Ti", 4.25, -16.91, -4.24], ["Ti", 6.36, -14.81, -4.24], ["Ti", 8.47, -12.7, -4.24], ["Ti", 0.01, -12.7, -8.47], ["Ti", 2.11, -10.58, -8.45], ["Ti", 4.23, -8.48, -8.46], ["Ti", -2.11, -16.91, -6.35], ["Ti", 0.0, -14.81, -6.35], ["Ti", 2.13, -12.7, -6.35], ["Ti", 4.24, -10.58, -6.35], ["Ti", 0.0, -16.91, -4.23], ["Ti", 2.1, -14.81, -4.23], ["Ti", 4.23, -12.7, -4.25], ["Ti", 6.35, -10.57, -4.24], ["Ti", -0.01, -19.04, -2.13], ["Ti", 2.11, -16.93, -2.12], ["Ti", 4.24, -14.8, -2.13], ["Ti", 6.36, -12.68, -2.13], ["Ti", -4.22, -12.69, -8.47], ["Ti", -2.09, -10.58, -8.46], ["Ti", 0.01, -8.47, -8.47], ["Ti", 2.11, -6.35, -8.46], ["Ti", -4.21, -14.81, -6.35], ["Ti", -2.11, -12.7, -6.35], ["Ti", 0.0, -10.57, -6.36], ["Ti", 2.11, -8.47, -6.33], ["Ti", 4.23, -6.35, -6.33], ["Ti", -2.1, -14.8, -4.23], ["Ti", 0.01, -12.7, -4.21], ["Ti", 2.12, -10.57, -4.24], ["Ti", 4.22, -8.46, -4.23], ["Ti", -2.11, -16.92, -2.13], ["Ti", 0.0, -14.81, -2.1], ["Ti", 2.1, -12.69, -2.12], ["Ti", 4.23, -10.59, -2.12], ["Ti", 0.0, -16.93, -0.01], ["Ti", 2.13, -14.82, -0.01], ["Ti", 4.23, -12.69, 0.0], ["Ti", 6.35, -10.57, -0.01], ["Ti", -4.22, -10.57, -6.34], ["Ti", -2.1, -8.46, -6.33], ["Ti", 0.0, -6.36, -6.34], ["Ti", 2.12, -4.23, -6.36], ["Ti", -4.25, -12.69, -4.22], ["Ti", -2.11, -10.57, -4.23], ["Ti", 0.0, -8.46, -4.22], ["Ti", 2.13, -6.36, -4.23], ["Ti", -4.21, -14.82, -2.12], ["Ti", -2.1, -12.69, -2.11], ["Ti", 0.0, -10.57, -2.11], ["Ti", 2.1, -8.46, -2.12], ["Ti", 4.22, -6.33, -2.12], ["Ti", -2.12, -14.81, -0.01], ["Ti", -0.01, -12.68, -0.01], ["Ti", 2.11, -10.57, 0.0], ["Ti", 4.23, -8.47, -0.02], ["Ti", -2.12, -16.91, 2.1], ["Ti", 0.0, -14.79, 2.11], ["Ti", 2.12, -12.68, 2.1], ["Ti", 4.23, -10.56, 2.11], ["Ti", -6.34, -10.58, -4.22], ["Ti", -4.22, -8.47, -4.24], ["Ti", -2.13, -6.35, -4.24], ["Ti", 0.0, -4.22, -4.22], ["Ti", -4.24, -10.57, -2.12], ["Ti", -2.11, -8.46, -2.12], ["Ti", 0.0, -6.34, -2.12], ["Ti", 2.12, -4.23, -2.11], ["Ti", -4.24, -12.69, 0.0], ["Ti", -2.12, -10.56, 0.0], ["Ti", 0.0, -8.46, -0.01], ["Ti", 2.13, -6.35, 0.01], ["Ti", -4.23, -14.82, 2.12], ["Ti", -2.13, -12.69, 2.12], ["Ti", 0.0, -10.58, 2.12], ["Ti", 2.12, -8.47, 2.11], ["Ti", 4.23, -6.35, 2.11], ["Ti", -2.12, -14.8, 4.25], ["Ti", -0.02, -12.68, 4.23], ["Ti", 2.11, -10.58, 4.23], ["Ti", 4.22, -8.46, 4.24], ["Ti", -6.35, -8.47, -2.12], ["Ti", -4.24, -6.34, -2.1], ["Ti", -2.11, -4.23, -2.12], ["Ti", 0.0, -2.12, -2.11], ["Ti", -6.35, -10.58, -0.01], ["Ti", -4.23, -8.47, 0.0], ["Ti", -2.12, -6.36, 0.01], ["Ti", 0.0, -4.23, -0.01], ["Ti", -4.24, -10.57, 2.11], ["Ti", -2.13, -8.46, 2.12], ["Ti", 0.02, -6.34, 2.12], ["Ti", 2.12, -4.23, 2.11], ["Ti", -4.23, -12.69, 4.22], ["Ti", -2.12, -10.57, 4.22], ["Ti", 0.01, -8.46, 4.24], ["Ti", -8.46, -8.45, 0.01], ["Ti", -6.34, -6.34, 0.0], ["Ti", -4.23, -4.23, 0.0], ["Ti", -2.13, -2.11, 0.0], ["Ti", -0.01, -0.01, 0.0], ["Ti", -6.35, -8.46, 2.11]]}, "notes_on_the_results": {"doubts": ["In r²SCAN the cells differ so much that the value is over 15% unsure."]}, "run_times": ["relaxations with the learned potential PET-MAD, and not DFT, 4 runs (208 atoms): 31 to 36 s each on 4 vCPUs (AMD EPYC).", "PBEsol relaxation, in VASP, 4 runs (208 atoms): 1,105 to 2,655 s each on 32 vCPUs (AMD EPYC).", "r²SCAN single point with optical matrix elements, in VASP, 6 runs (208 atoms): 2,061 to 2,820 s each on 32 vCPUs (AMD EPYC, Intel Xeon).", "PBEsol single point with optical matrix elements, in VASP, 6 runs (208 atoms): 1,185 to 2,740 s each on 32 vCPUs (AMD EPYC, Intel Xeon).", "LDA single point with optical matrix elements, in VASP, 6 runs (208 atoms): 1,318 to 1,975 s each on 32 vCPUs (AMD EPYC, Intel Xeon)."]}